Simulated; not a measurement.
{"formula": "NiRhZnGa", "space_group": "F-43m", "property": "orbital make-up of the electronic states", "method": {"name": "r²SCAN, with Löwdin's projections of the states", "program": "our DFT code", "known_error": "In our tests on 61 crystals, our DFT code and VASP agreed within 0.05 eV on a centre and 1 point on a share nine times in ten, but another choice of orbitals often changes a share by 10 to 60% of itself, and typically moves a centre by 0.1 eV, or by 0.3 for an early metal's d and 0.7 for a metal's p."}, "notes": ["Our DFT code projects the states on free atoms' orbitals, made orthogonal by Löwdin's method, and our own script averages over energy, so counts and shares are approximate.", "A shell's centre is the mean energy of the middle 80% of its filled states, over all its element's atoms, and its marks are the means around their 10% and 90% points. Its count includes its share of the bonds, so a formally empty shell has one too.", "In our tests against measurement (in arXiv:1505.05245 and arXiv:2007.11150), r²SCAN put the d states of Zn and Cd 1.6 to 3.2 eV too high.", "Energies are from the Fermi level, and states are counted down to −12 eV, or −17 for Zn 3d, Ga 4s and Ga 4p. A shell may have gaps between its marks, so its centre is a mean and needn't be a level. Weight in a distant band can pull a mark far out, and the centre too.", "Densities of states are of both spins, and are converged to about 5%, except beside narrow peaks and in dips. Those at the Fermi level are averaged over about 0.1 eV, so beside a steep edge they take in its tail.", "The rest of the states lies in shells that aren't named, such as most elements' outer s, or in no orbital, as between the atoms. Most metals' empty p shells aren't projected on, so their neighbours' counts and shares take in part of that weight."], "structure": {"cell": {"a": 5.87}, "sites": [["Ni", "4a", 0, 0, 0], ["Rh", "4b", 0.5, 0.5, 0.5], ["Zn", "4c", 0.25, 0.25, 0.25], ["Ga", "4d", 0.75, 0.75, 0.75]], "relaxed_in": "r²SCAN", "starting_structure": "a calculated one from the Open Quantum Materials Database"}, "values": {"filled_shells": {"Ni 3d": {"electrons_per_atom": 9.0, "centre_eV": -2.09, "lower_mark_eV": -3.7, "upper_mark_eV": -1.3}, "Rh 4d": {"electrons_per_atom": 8.6, "centre_eV": -3.06, "lower_mark_eV": -5.7, "upper_mark_eV": -1.4}, "Zn 3d": {"electrons_per_atom": 10.0, "centre_eV": -7.72, "lower_mark_eV": -8.0, "upper_mark_eV": -6.9}, "Ga 4s": {"electrons_per_atom": 1.2, "centre_eV": -7.91, "lower_mark_eV": -9.9, "upper_mark_eV": -4.0}, "Ga 4p": {"electrons_per_atom": 2.6, "centre_eV": -4.45, "lower_mark_eV": -7.8, "upper_mark_eV": -1.5}}, "states_at_the_fermi_level_per_eV_per_atom": 0.51, "mean_states_per_eV_per_atom_in_ranges_from_the_fermi_level": {"−1.5 to 0 eV": 0.5, "−0.3 to 0 eV": 0.34, "0 to 0.3 eV": 0.6, "0 to 1.5 eV": 0.39}, "shares_at_the_fermi_level_percent": {"Ni 3d": 36, "Rh 4d": 31, "Ga 4p": 19, "Ga 4s": 1, "the rest": 12}, "states_at_the_fermi_level_per_eV_per_atom_of_its_element": {"Ni 3d": 0.74, "Rh 4d": 0.64, "Zn 3d": 0.01, "Ga 4s": 0.03, "Ga 4p": 0.39}}, "ground_state": {"method": "r²SCAN", "program": "our DFT code", "energy_above_hull_meV_per_atom": 34, "magnetic_order": "none"}, "notes_on_the_results": {"notes": ["Within 1.5 eV of the Fermi level the density of states, per eV and atom and averaged over about 0.1 eV, is highest (2.30) at the lower end of that range. Within 1.5 eV of the Fermi level it is lowest (0.18) at −0.50 eV."]}, "run_times": {"this_property": ["Our DFT code, r²SCAN single point with density of states (4 atoms, 11×11×11 k-mesh, 19×19×19 k-mesh for the density of states): 16 s on 4 vCPUs (Intel Xeon)."]}}